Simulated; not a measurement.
{"formula": "Y3CTe2", "space_group": "Immm", "property": "optical response and colour of a metal", "method": {"name": "r²SCAN+rVV10", "program": "dft", "known_error": "In our tests on 21 metals, its reflectance near 633 nm missed the measured one by 4 percentage points in the median, but by 19 to 28 in copper, TiN and AuAl₂, and in an earlier test by 38 in VN."}, "notes": ["The spectrum is that of independent particles, without local fields or spin–orbit coupling. The free electrons' damping isn't calculated, but taken as 0.1 eV. The transitions between bands are smeared by 0.1 eV, and their lifetimes, which would smooth peaks and dips, are left out.", "A reflectance is a flat surface's at normal incidence, and the colour is that of its mirror reflection in daylight. They and ε are means over polarisations. The film is free-standing and has that mean ε, and the sunlight is AM1.5G. The sphere is far smaller than the wavelength, and a value for a range is a mean over photon energy.", "The lowest plasmon is taken as the first energy at which ε₁ rises through zero with an ε₂ under 2, or under 5 if that zero is sharp. The strongest peak of energy loss can lie far higher."], "structure": {"cell": {"a": 3.865, "b": 5.828, "c": 13.121}, "sites": [["Y", "2a", 0, 0, 0], ["Y", "4i", 0, 0, 0.3776], ["C", "2d", 0.5, 0, 0.5], ["Te", "4j", 0.5, 0, 0.1796]], "relaxed_in": "r²SCAN+rVV10", "starting_structure": "a calculated one from the Alexandria database"}, "values": {"unscreened_plasma_energy_of_free_electrons_eV": 3.23, "least_unscreened_plasma_energy_over_polarisations_eV": 1.88, "polarisation_of_plasmon_and_onset": "along a", "lowest_plasmon_eV": 1.16, "interband_onset_eV": 0.36, "width_of_clear_window_above_plasmon_eV": 0.33, "reflectance_percent": {"450 nm": 34, "550 nm": 35, "633 nm": 32, "650 nm": 31}, "permittivity_at_633_nm": {"ε1": 12, "ε2": 4.2}, "interband_ε2": {"0.5 eV": 2.5, "0.75 eV": 3.9, "1 eV": 0.46, "1.25 eV": 0.55, "1.5 eV": 1.1, "2 eV": 4.7, "3 eV": 8.6, "5 eV": 8.8}, "colour_CIELAB": {"L*": 65, "a*": -2, "b*": 1, "C*": 3}, "sunlight_absorbed_by_an_opaque_piece_percent": 65, "daylight_through_a_10_nm_film_percent": 43, "width_of_hyperbolic_range_eV": 0.29, "absorption_of_a_small_sphere_in_water_um2_per_um3": {"400 to 700 nm": 9.5, "700 to 1350 nm": 8.8}, "mean_interband_ε2_from_800_to_2500_nm": 1.7}, "ground_state": {"method": "r²SCAN+rVV10", "program": "dft", "energy_above_hull_meV_per_atom": 70, "magnetic_order": "none"}, "notes_on_the_results": {"notes": ["The free electrons' plasma energy is 3.23 eV (3.7 along a, 3.7 along b and 1.9 along c). The plasmon is given for light polarised along a, where the crystal conducts best. With the transitions between bands, the lowest plasmon lies at 1.16 eV, where that polarisation's ε₁ rises through zero and ε₂, with the free electrons' part, is 1.1. By axis, the lowest plasmons are: 1.16 eV along a, 1.17 eV along b and none under 8 eV (a zero at 0.49 eV is too damped) along c.", "Up to 8 eV, the mean ε₂ of the transitions between bands has local peaks of 5.2 at 0.6 eV, 9.5 at 2.6 eV, 9.5 at 3.8 eV and 10 at 5.6 eV. For light polarised along a, the ε₂ of the transitions between bands first reaches 1 at 0.36 eV. It stays under 1 from the plasmon up to 1.49 eV, which is a clear window of 0.33 eV.", "At 633 nm, by axis, ε is 11 + 4.8i along a, 7.5 + 4.7i along b and 18 + 3.3i along c. Depending on the polarisation, it reflects 31% along a, 26% along b and 38% along c, a contrast of 12 points.", "Between 0.5 and 5 eV, a small sphere of it in water absorbs with its most prominent peak at 1.03 eV, where its cross-section for each volume is 46 μm² per μm³ and ε is −3.4 + 1.4i for the polarisation that absorbs most. The sphere's plasmon needs ε₁ near −3.5 and a small ε₂.", "From 0.81 eV to 1.10 eV the crystal is hyperbolic: ε₁ is negative for one polarisation and positive for another, and in both larger in size than ε₂. The loss matters least at 0.88 eV, where ε is −9.4 + 2.2i along a, −9.9 + 3.1i along b and 5.3 + 1.2i along c. Its lower end is set by the positive ε₁, and just beyond it ε is 2.9 + 3.2i along c. Its upper end is set by the negative ε₁, and just beyond it ε is −1.2 + 1.2i along a."]}, "run_times": {"this_property": ["r²SCAN+rVV10 single point with independent-particle optics (6 atoms, 384 k-points, 93 bands, k·p interpolation between the k-points): 87 s on 4 vCPUs (Intel Xeon)."]}}